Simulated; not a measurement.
{"formula": "BaBiVO5", "space_group": "P-1", "property": "Seebeck coefficient against doping and temperature", "of": {"carriers": "holes"}, "method": {"name": "Boltzmann equation at a constant relaxation time, on r²SCAN's bands with spin–orbit coupling", "program": "The DFT code and BoltzTraP2 26.3.1", "known_error": "In our only tests with gaps over 1 eV in r²SCAN, on three oxides and TiCoSb, whose gaps reach 2.2 eV, it fell short of all 14 measured coefficients, typically by a third."}, "notes": ["BoltzTraP2 interpolated the bands from 287 k-points that symmetry leaves distinct, and misses further points near the edges by about 1 meV.", "Each mass is that of one parabolic band with as many holes and the same conductivity or Seebeck coefficient.", "The values without an axis are for grains of all orientations side by side. In so low a symmetry the axes are the conductivity's principal ones, which are found anew at each doping and temperature.", "While one sign of carrier conducts, the coefficient depends on how the relaxation time changes with energy, and not on its length. The second set of values has scattering in proportion to the density of states, which in doped crystals missed measurements by more, nearly always falling short, and sometimes had the wrong sign.", "The highest power factor is sought among the dopings of 10¹⁷ to 10²¹ per cm³ that give the coefficient the carriers' own sign, and leave the Fermi level within 0.5 eV of the gap.", "Doping only moves the Fermi level in the static crystal's bands, which is crude at 10²¹ per cm³. Phonon drag and polarons are left out, and whether the crystal can be so doped or so heated isn't calculated.", "The remaining notes are on the crystal's structure and ground state.", "With spin–orbit coupling a gap in r²SCAN is usually too narrow, so it needn't be nearer the real one than the gap without."], "structure": {"cell": {"a": 6.182, "b": 7.26, "c": 7.247, "alpha": 106.83, "beta": 101.57, "gamma": 109.85}, "sites": [["Ba", "2i", 0.1899, 0.3349, 0.1258], ["Bi", "2i", 0.3939, 0.9572, 0.7473], ["V", "2i", 0.1756, 0.3571, 0.652], ["O", "2i", 0.0369, 0.1827, 0.4018], ["O", "2i", 0.0339, 0.6413, 0.2328], ["O", "2i", 0.2737, 0.9685, 0.9989], ["O", "2i", 0.3432, 0.6066, 0.6607], ["O", "2i", 0.3814, 0.2949, 0.7927]], "relaxed_in": "r²SCAN", "starting_structure": "a guess, made by putting other elements into another crystal's structure, and relaxing or resizing it with learned potentials"}, "values": {"net_doping_per_cm3": [1e+18, 1e+19, 1e+20, 1e+21], "seebeck_coefficient_microvolt_per_K": {"300 K": [631, 433, 241, 88], "600 K": [716, 518, 321, 133], "900 K": [748, 550, 352, 153]}, "seebeck_coefficient_with_scattering_by_density_of_states_microvolt_per_K": {"300 K": [568, 370, 181, 46], "600 K": [662, 464, 269, 99], "900 K": [712, 514, 317, 130]}, "seebeck_coefficient_by_axis_microvolt_per_K": {"best conducting": {"300 K": [638, 440, 249, 98], "600 K": [726, 528, 331, 142], "900 K": [756, 558, 359, 159]}, "second": {"300 K": [634, 437, 245, 86], "600 K": [714, 516, 319, 126], "900 K": [744, 545, 347, 147]}, "third": {"300 K": [607, 409, 215, 49], "600 K": [678, 479, 282, 94], "900 K": [718, 520, 322, 129]}}, "conductivity_over_relaxation_time_1e18_per_ohm_m_s": {"300 K": [0.01, 0.1, 0.99, 8.4], "600 K": [0.0083, 0.083, 0.82, 7.2], "900 K": [0.0069, 0.069, 0.68, 6.0]}, "conductivity_over_relaxation_time_by_axis_1e18_per_ohm_m_s": {"best conducting": {"300 K": [0.017, 0.17, 1.7, 16], "600 K": [0.015, 0.15, 1.5, 14], "900 K": [0.013, 0.13, 1.3, 12]}, "second": {"300 K": [0.007, 0.07, 0.7, 6.1], "600 K": [0.0059, 0.059, 0.58, 5.0], "900 K": [0.0048, 0.048, 0.47, 4.1]}, "third": {"300 K": [0.0061, 0.06, 0.57, 3.4], "600 K": [0.0038, 0.038, 0.37, 2.5], "900 K": [0.0027, 0.027, 0.26, 2.0]}}, "fermi_level_below_the_valence_band_top_eV": {"300 K": [-0.12, -0.06, 0.0, 0.11], "600 K": [-0.31, -0.19, -0.07, 0.08], "900 K": [-0.52, -0.34, -0.16, 0.05]}, "conductivity_mass_in_electron_masses": {"300 K": [2.8, 2.8, 2.8, 3.4], "600 K": [3.4, 3.4, 3.4, 3.9], "900 K": [4.1, 4.1, 4.2, 4.7]}, "seebeck_mass_in_electron_masses": {"300 K": [2.9, 2.9, 2.9, 3.1], "600 K": [2.8, 2.8, 2.8, 2.6], "900 K": [2.4, 2.4, 2.4, 2.1]}, "highest_power_factor_over_relaxation_time_1e10_W_per_m_K2_s": {"300 K": 7.4, "600 K": 14, "900 K": 15}, "doping_at_that_power_factor_per_cm3": {"300 K": 4e+20, "600 K": 6e+20, "900 K": 7e+20}, "seebeck_coefficient_at_that_power_factor_microvolt_per_K": {"300 K": 139, "600 K": 175, "900 K": 190}, "gap_of_these_bands_eV": 3.18}, "ground_state": {"method": "r²SCAN", "program": "dft", "energy_above_hull_meV_per_atom": 0, "magnetic_order": "none"}, "notes_on_the_results": {"notes": ["The bands have a gap of 3.18 eV, against a gap of 3.29 eV without spin–orbit coupling.", "Within 0.3 eV of their top, the valence bands have maxima at the zone-boundary point k = (0.5, 0, 0) (one valley). Here k is in the reciprocal axes of the conventional cell. Valleys with a barrier of under 15 meV between them count as one.", "The remaining notes are on the crystal's structure and ground state.", "Without spin–orbit coupling, a wide gap in r²SCAN of an oxide of Bi is typically within about 10% of the measured edge of absorption."]}, "run_times": {"this_property": ["r²SCAN+SOC single point with band energies, 2 runs (16 atoms, 36 k-points): 40 s (bands at 76 k-points) and 92 s (bands at 251 k-points) on 16 vCPUs (AMD EPYC).", "BoltzTraP2, band interpolation and Boltzmann transport (16 atoms, 14 bands, 287 irreducible k-points): 5 s on 4 vCPUs (AMD EPYC).", "BoltzTraP2, band interpolation and search for valleys (16 atoms, 14 bands, 287 irreducible k-points): 2 s on 4 vCPUs (AMD EPYC).", "Together these used 36 vCPU-minutes."]}}